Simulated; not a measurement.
{"formula": "Rb2MoOBr5", "space_group": "I4mm", "property": "refractive index and optical absorption", "method": {"name": "r²SCAN+U+rVV10 by independent particles, moved to HSE06's gap, without excitons, local fields, phonons or spin–orbit coupling", "program": "dft", "known_error": "We have no test on magnets, and in our tests on 54 other crystals with direct gaps over 1.2 eV, it missed the refractive index measured below the gap by 3% on average."}, "notes": ["In a magnet one shift for all transitions is crude, and those within an ion's own shell, which colour many such crystals, are missing.", "The onsets share the error of HSE06's gap. In our one test on a magnet of a 4d or 5d metal HSE06's gap was about 2 eV wider than the measured one, and in 44 magnetic insulators of 3d metals it missed by 0.7 eV on average.", "The remaining notes are on the crystal's structure and ground state.", "r²SCAN+U+rVV10 can choose the wrong magnetic order, or give one to a crystal that really has none.", "A U can give moments to a compound with one d electron that really has none, as it does the metal SrVO₃, and VO₂, whose ions really pair."], "caution": "Some of these results are doubtful; see the notes after them.", "values": {"refractive_index_at_long_wavelengths": 1.94, "electronic_permittivity": 3.77, "refractive_index_at_589_nm": 2.05, "refractive_index_at_589_nm_by_polarisation": {"across c": 2.05, "along c": 2.04}, "birefringence_at_long_wavelengths": 0.018, "birefringence_at_589_nm": 0.012, "abbe_number": null, "onset_of_direct_absorption_at_1_per_μm_eV": 2.65, "onset_above_band_gap_eV": 0.11, "onset_of_direct_absorption_at_10_per_μm_eV": 2.94, "direct_absorption_at_589_nm_per_μm": 0, "efficiency_of_an_ideal_solar_cell_0.5_μm_thick_by_direct_absorption_percent": 9.2}, "structure": {"cell": {"a": 7.427, "c": 9.984}, "sites": [["Rb", "4b", 0, 0.5, 0], ["Mo", "2a", 0, 0, 0.2273], ["O", "2a", 0, 0, 0.0592], ["Br", "2a", 0, 0, 0.4983], ["Br", "8c", 0.2436, 0.2436, 0.2505]], "relaxed_in": "r²SCAN+U+rVV10 (U = 2.7 eV on Mo)", "starting_structure": "a guess, made by putting other elements into another crystal's structure, and relaxing or resizing it with learned potentials"}, "ground_state": {"method": "r²SCAN+U+rVV10", "program": "dft", "energy_above_hull_meV_per_atom": 13, "magnetic_order": "antiferromagnetic"}, "notes_on_the_results": {"notes": ["Every transition is moved up by 0.67 eV, which makes the least direct gap 2.61 eV, as in HSE06. The band gap in HSE06 is 2.54 eV, and without phonons nothing is absorbed between the two.", "The transition across r²SCAN+U+rVV10's least direct gap is weak: its Kane energy 2|p|²/m is 0.10 eV, as a mean over polarisations (0.00 across c and 0.31 along c). That is summed over the 2 transitions within about 0.03 eV of the lowest. The first transition at that point whose mean Kane energy is 1 eV or more lies 2.63 eV higher.", "Some polarisation reaches 1 per μm at 2.61 eV, and at 2.82 eV all of them do, a spread of 0.21 eV. By axis, it is first reached at 2.79 eV across c and 2.61 eV along c.", "Up to 10 eV, the mean ε₂, smoothed by 0.1 eV, has 7 peaks, of which the lowest in energy and the most prominent are 1.2 at 3.0 eV, 2.6 at 5.1 eV, 3.1 at 6.3 eV and 2.8 at 7.3 eV.", "The mean index rises by 0.1411 from 656 to 486 nm, for an Abbe number of 7.4, which doesn't count, since the crystal absorbs at or near those wavelengths.", "Sunlight (AM1.5G) offers 5.7 mA/cm² above the band gap of 2.54 eV, of which a film 500 nm thick on a mirror, with no reflection at its front, absorbs 4.5 by direct transitions. With only the radiative loss of a perfect absorber with that gap, a film's efficiency would be 9.2%.", "The order of its spins splits polarisations that the given structure makes alike, so the spread of the onsets is unsure, and the birefringence may owe something to that order.", "The remaining notes are on the crystal's structure and ground state.", "The gap in r²SCAN+U+rVV10 may be too narrow, but a U on Mo or W can also open a gap in a crystal that is really a metal."]}, "run_times": {"this_property": ["HSE06 single point with band energies (18 atoms, 16 k-points, bands at 3 k-points, spin-polarised): 55 s on 16 vCPUs (AMD EPYC).", "r²SCAN+U+rVV10 single point with independent-particle optics (18 atoms, 72 k-points, 36-point k-mesh for the optics, 179 bands, k·p interpolation between the k-points, spin-polarised): 73 s on 16 vCPUs (AMD EPYC).", "r²SCAN+U+rVV10 single point with independent-particle optics (18 atoms, 72 k-points, 1 k-point for the optics, 45 empty bands, spin-polarised): 70 s on 16 vCPUs (AMD EPYC).", "Together these used 53 vCPU-minutes."]}}